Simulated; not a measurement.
{"formula": "ZnCN2", "space_group": "I-42d", "property": "point defect", "of": {"defect": "interstitial H"}, "method": {"name": "HSE06 supercell at one k-point, with the atoms relaxed from where r²SCAN left them after a search in PBEsol, and corrected for its size, with r²SCAN's changes of energy in a larger supercell of 160 atoms", "program": "VASP 6.6.1, with our DFT code for the band gap and the permittivities, and pydefect 0.10.1 for the correction", "known_error": "Hydrogen's levels were 0.09 eV from measured ones on average in eight semiconductors, though in wide gaps it came out deep where a shallow state is also seen; those tests had no larger supercell and no relaxation in the hybrid."}, "notes": ["Charges from +1 to −1 were calculated, in a supercell of 64 atoms whose images lie 10.3 Å apart. There, at one mean-value k-point, away from Γ, VASP relaxed 14 defect structures with PBEsol, and then, with r²SCAN, the best at each charge that the defect held. A relaxation stops, often at its first step in the second functional, once it is predicted to gain under 4 meV more in the first or 8 meV in the second, and that gain is counted. One that runs out of steps may have up to 50 meV left. The size correction (after Kumagai and Oba) uses a static permittivity of 5.7 to 8.7 by axis.", "Only its likeliest places were calculated, so a lower one may have been missed. Only the nearest neighbours are listed, so longer bonds may be left out.", "The remaining notes are on the crystal's structure and ground state.", "The gap in r²SCAN is typically 20 to 30% too narrow, by our tests."], "caution": "Some of these results are doubtful; see the notes after them.", "values": {"host_band_gap_eV": 4.92, "stable_charges": [1, -1], "transition_levels": [{"charges": "+1/-1", "above_valence_band_eV": 2.74, "below_conduction_band_eV": 2.18}]}, "structure": {"cell": {"a": 8.786, "c": 5.411}, "sites": [["Zn", "8d", 0.0464, 0.25, 0.125], ["C", "8d", 0.5685, 0.25, 0.125], ["N", "16e", 0.0723, 0.6912, 0.4202]], "relaxed_in": "r²SCAN", "starting_structure": "a measured one from the Crystallography Open Database"}, "ground_state": {"method": "r²SCAN", "program": "our DFT code", "energy_above_hull_meV_per_atom": 0, "magnetic_order": "none"}, "notes_on_the_results": {"notes": ["VASP then relaxed the perfect cell and three of the defect's structures in HSE06, on the same lattice. The perfect cell's atoms moved by up to 0.01 Å, which gained 0.06 eV, and the defect's structures were given the same moves beforehand. The valence-band top is the perfect cell's highest level, moved by r²SCAN's step from its k-point to the true top. The gap of 4.92 eV is HSE06's by our DFT code on r²SCAN's structure, plus the 0.02 eV by which relaxing widened it at the cell's k-point.", "With r²SCAN, VASP also relaxed the states that are stable or nearly so in a larger supercell, of 160 atoms whose images lie 13.6 Å apart, and corrected them likewise. That changed their energies by +0.01 eV at +1, −0.02 eV at 0 and −0.01 eV at −1. HSE06 wasn't run in that cell, and its energies at those charges are given the same changes.", "As the Fermi level rises through the gap, the defect's charge goes from +1 to −1. (+1/−1) lies 2.74 eV above the valence-band top and 2.18 eV below the conduction-band bottom. It takes more than one electron at once (negative U), and there the charge 0 lies 0.48 eV higher.", "Counting from the valence-band top, the study from r²SCAN's energies, in HSE06's gap of 4.90 eV on r²SCAN's structure, has (+1/−1) at 2.63 eV.", "At a charge of +1, it has 1 N at 1.05 Å. At a charge of −1, it has 1 C at 1.11 Å.", "The defect's own relaxation in HSE06 gained 0.01 eV at +1, 0.01 eV at 0 and 0.01 eV at −1.", "From H₂ gas at 1000 K and 1 bar, whatever else that would form, H⁺ costs −0.84 eV with the Fermi level at the valence-band top.", "The following capture's numbers are only for information, and aren't settled, since one of its two states isn't counted as stable. At a charge of 0 the defect can capture an electron from the conduction-band bottom, which frees 2.66 eV. The atoms then rearrange, by 7.0 amu^½ Å in mass-weighted distance, and give 2.63 eV to phonons, so the emission peaks at 0.02 eV. Of that relaxation, 0.26 eV is the correction for the cell's size, mostly for the ions' polarisation beyond it. The motion and its forces are only those within the cell. An atom moves by 1.5 Å or more, so that distance is too long if a like site lies nearer. By the forces that set off that motion, the phonons' mean energy is 50 meV, and so the Huang–Rhys factor is 53. That makes the band 0.85 eV wide at half its height in the cold, and 0.99 eV at 300 K. The two states' parabolas cross 0.00 eV up, which is the classical barrier to capture without light. Any error in HSE06's gap passes into these energies. This capture is at the level (0/−1), 2.26 eV above the valence-band top and 2.66 eV below the conduction-band bottom. That isn't among the levels above, since the state at a charge of 0 misses being stable by 0.48 eV where it comes nearest. In that state, with one unpaired electron and 54% of the atoms' spin on one C, it has 1 N at 1.03 Å.", "HSE06 often makes so wide a gap too narrow, by a few tenths of an eV or, in the widest, by over 2 eV, so levels may lie further from one edge or both than is given, and one just inside the true gap may be missed.", "The remaining notes are on the crystal's structure and ground state.", "Learned potentials relaxed some other structures of this formula and put them higher, and DFT didn't calculate them, so one may still be lower."]}, "run_times": {"this_property": ["Our DFT code, r²SCAN single point (16 atoms, 45 k-points): 4 s on 4 vCPUs (AMD EPYC).", "Our DFT code, HSE06 single point with band energies (16 atoms, 45 k-points, bands at 4 k-points): 52 s on 16 vCPUs (AMD EPYC).", "Our DFT code, r²SCAN single point with band energies (16 atoms, 6×6×6 k-mesh, bands at 4 k-points): 13 s on 4 vCPUs (AMD EPYC).", "Our DFT code, r²SCAN DFPT Γ-point phonons, permittivity and Born charges with their ground state (16 atoms, 45 k-points, further k-points of its own for the field's response): 22 s on 16 vCPUs (AMD EPYC).", "pydefect, finite-size charge corrections, 20 runs: 2 to 3 s each on 4 vCPUs, summing to 53 s.", "Its runs, timed or not, include those on the perfect crystal, and the semilocal search for the defect's structures."]}}